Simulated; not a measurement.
{"formula": "CuNb3O8", "space_group": "P2_1/c", "property": "point defect", "of": {"defect": "N on O's site", "site": ["O", "4e", 0.3507, 0.6028, 0.5387]}, "method": {"name": "HSE06 supercell at one k-point, with the atoms held where r²SCAN left them after a search in PBEsol, and corrected for its size", "program": "VASP 6.6.1, with our DFT code for the band gap and the permittivities, and pydefect 0.10.1 for the correction"}, "notes": ["Only the nearest neighbours are listed, so longer bonds may be left out.", "The remaining notes are on the crystal's structure and ground state.", "r²SCAN binds monovalent Cu in oxides too weakly against divalent Cu and the metal, by about 0.1 eV for each Cu atom in our test against measurement. So it makes Cu₂O unstable against CuO and Cu, though the real one is stable.", "r²SCAN puts Cu's and Ag's filled d levels too high, so such a compound's gap is typically 0.8 to 1.5 eV too narrow, and can close."], "caution": "Some of these results are doubtful; see the notes after them.", "structure": {"cell": {"a": 7.523, "b": 5.047, "c": 15.314, "beta": 107.35}, "sites": [["Cu", "4e", 0.2409, 0.244, 0.0801], ["Nb", "4e", 0.0164, 0.7448, 0.1645], ["Nb", "4e", 0.2478, 0.7494, 0.4242], ["Nb", "4e", 0.4911, 0.2378, 0.3324], ["O", "4e", 0.0032, 0.0692, 0.0987], ["O", "4e", 0.0849, 0.581, 0.7844], ["O", "4e", 0.1475, 0.0734, 0.4527], ["O", "4e", 0.2349, 0.6025, 0.1549], ["O", "4e", 0.2782, 0.0781, 0.8452], ["O", "4e", 0.3507, 0.6028, 0.5387], ["O", "4e", 0.416, 0.0724, 0.2182], ["O", "4e", 0.4585, 0.5737, 0.8995]], "relaxed_in": "r²SCAN", "starting_structure": "a calculated one from the Materials Project"}, "values": {"host_band_gap_eV": 1.77, "stable_charges": [0, -1], "transition_levels": [{"charges": "0/-1", "above_valence_band_eV": 0.05, "below_conduction_band_eV": 1.73, "kind": "shallow acceptor"}]}, "ground_state": {"method": "r²SCAN", "program": "our DFT code", "energy_above_hull_meV_per_atom": 18, "magnetic_order": "none"}, "notes_on_the_results": {"notes": ["Charges from +1 to −1 were calculated, in a supercell of 96 atoms whose images lie 9.1 Å apart. There, at one mean-value k-point, away from Γ, VASP relaxed eleven defect structures with PBEsol, and then, with r²SCAN, the best at each charge that the defect held. A relaxation stops, often at its first step in the second functional, once it is predicted to gain under 4 meV more in the first or 8 meV in the second, and that gain is counted. One that runs out of steps may have up to 50 meV left. The size correction (after Kumagai and Oba) uses a static permittivity of 28 to 54 by axis. Of three sites it is on the one that is lowest at a charge of −1, by 0.05 and 0.15 eV in PBEsol. Its other charges were started only there, and on another site its levels may differ. Of the eight sites that O has, only three were calculated.", "VASP then ran HSE06 on two of the defect's structures and on the perfect cell, with the atoms held. Those are the states that were stable in r²SCAN or might become so, and the hybrid hasn't tested any other charge. The valence-band top is the perfect cell's highest level, moved by r²SCAN's step from its k-point to the true top, and the gap of 1.8 eV is HSE06's by our DFT code.", "As the Fermi level rises through the gap, the defect's charge goes from 0 to −1. (0/−1) is shallow: no deeper state of its hole was found, and a hydrogen-like model with a calculated band mass of 5.5 free-electron masses binds it by roughly 0.048 eV. No positive state was found to be stable in the gap.", "Counting from the valence-band top, the study from r²SCAN's energies, in the same gap, has (0/−1) shallow, about 0.048 eV from the valence-band top by a hydrogen-like model.", "At a charge of −1, it has 2 Nb at 1.88 to 1.97 Å and 1 Cu at 1.93 Å, where O had 2 Nb at 1.85 to 2.14 Å and 1 Cu at 2.11 Å.", "In HSE06 some of the charge is in a band at a charge of 0, so that state is left out.", "At a charge of −1, HSE06 leaves a force of 0.9 eV/Å, net of any in the perfect cell, on an atom, so that state might gain up to some tenths of an eV by relaxing.", "These further numbers aren't settled. A state at a charge of 0 isn't counted, since some of the charge is in a band. If it is counted, then by HSE06's own states, at 0 and −1, (0/−1) lies 0.32 eV above the valence-band top. The energy of so spread a hole depends on the cell. At its one k-point, the perfect crystal's highest filled level lies 0.02 eV below the valence-band top, and the hole gains up to 0.12 eV by exchange with itself.", "A shallow level's depth isn't the hybrid's own, since the model takes its mass and permittivity from the study in r²SCAN. In the study in r²SCAN, one hole traps itself in the perfect crystal by perhaps 0.16 eV, which is more than a shallow level here binds it. So it may trap itself beside the defect too, and that level be deeper."], "on_the_method": {"known_error": "Only two deep acceptors' levels were checked, which were 0.06 and 0.13 eV deeper than measured."}}, "run_times": {"this_property": ["Our DFT code, r²SCAN single point (48 atoms, 18 k-points): 26 s on 4 vCPUs (AMD EPYC).", "Our DFT code, HSE06 single point with band energies (48 atoms, 32 k-points, bands at 2 k-points): 9.2 min on 32 vCPUs (AMD EPYC).", "Our DFT code, r²SCAN single point with band energies (48 atoms, 36 k-points, bands at 4 k-points): 18 s on 16 vCPUs (AMD EPYC).", "Our DFT code, r²SCAN DFPT Γ-point phonons, permittivity and Born charges with their ground state (48 atoms, 48 k-points, further k-points of its own for the field's response): 11 min on 16 vCPUs (AMD EPYC).", "pydefect, finite-size charge corrections, 13 runs: 2 to 4 s each on 4 vCPUs, summing to 33 s.", "Its runs, timed or not, include those on the perfect crystal, and the semilocal search for the defect's structures."]}}